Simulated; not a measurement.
{"formula": "Cu2In2TeS3", "space_group": "C2", "property": "point defect", "of": {"defect": "Mn on Cu's site"}, "method": {"name": "HSE06 supercell at one k-point, with the atoms held where r²SCAN left them after a search in PBEsol, and corrected for its size", "program": "VASP 6.6.1, with our DFT code for the band gap and the permittivities, and pydefect 0.10.1 for the correction", "known_error": "Twelve levels of V to Ni in five semiconductors, none an oxide or halide, lay 0.2 eV too near the valence band on average and up to 0.75."}, "notes": ["Charges from +4 to 0 were calculated, in a supercell of 48 atoms whose images lie 10.7 Å apart. There, at one mean-value k-point, away from Γ, VASP relaxed 29 defect structures with PBEsol, and then, with r²SCAN, the best at each charge that the defect held. A relaxation stops, often at its first step in the second functional, once it is predicted to gain under 4 meV more in the first or 8 meV in the second, and that gain is counted. One that runs out of steps may have up to 50 meV left. The size correction (after Kumagai and Oba) uses a static permittivity of 11.4 to 12.5 by axis, from our DFT code's perturbation theory with r²SCAN. That functional gives this crystal a direct gap of only 0.34 eV, so the permittivity is a rough one, from a coarse k-mesh that avoids the points of high symmetry.", "Where Mn has a partly filled d or f shell, its levels are less sure, since its structures and spins come from semilocal functionals, and a hybrid too can misplace such a shell.", "Only the nearest neighbours are listed, so longer bonds may be left out.", "The remaining notes are on the crystal's structure and ground state.", "r²SCAN puts Cu's and Ag's filled d levels too high, so such a compound's gap is typically 0.6 to 1.1 eV too narrow, and can close."], "caution": "Some of these results are doubtful; see the notes after them.", "values": {"host_band_gap_eV": 1.04, "stable_charges": [1, 0], "further_charges_may_be_stable": true, "transition_levels": [{"charges": "+1/0", "above_valence_band_eV": null, "below_conduction_band_eV": null}]}, "structure": {"cell": {"a": 12.778, "b": 5.715, "c": 5.678, "beta": 116.22}, "sites": [["Cu", "4c", 0.1382, 0, 0.415], ["In", "4c", 0.1297, 0.4597, 0.8648], ["Te", "2a", 0, 0.7695, 0], ["S", "2b", 0, 0.1974, 0.5], ["S", "4c", 0.2498, 0.7282, 0.7255]], "relaxed_in": "r²SCAN", "starting_structure": "a calculated one from the Open Quantum Materials Database"}, "ground_state": {"method": "r²SCAN", "program": "our DFT code", "energy_above_hull_meV_per_atom": 29, "magnetic_order": "none"}, "notes_on_the_results": {"notes": ["VASP then ran HSE06 on three of the defect's structures and on the perfect cell, with the atoms held. Those are the states that were stable in r²SCAN or might become so, with any other spin that lay lowest in PBEsol but that neither of the two could hold, and the hybrid hasn't tested any other charge. The valence-band top is the perfect cell's highest level, moved by r²SCAN's step from its k-point to the true top, and the gap of 1.0 eV is HSE06's by our DFT code. These values leave out spin–orbit coupling, which narrows the ground state's gap by 0.02 eV.", "As the Fermi level rises through the gap, the defect's charge goes from +1 to 0. (+1/0) isn't settled: at a charge of 0, a further electron may well be held like the one before it, but this method can't show by how much. It isn't known whether the defect can turn negative.", "Counting from the valence-band top, the study from r²SCAN's energies, in the same gap, has (+1/0) not settled.", "At a charge of +1, with five unpaired electrons and 97% of the atoms' spin on one Mn, it has 3 S at 2.41 Å and 1 Te at 2.73 Å, where Cu had 3 S at 2.32 Å and 1 Te at 2.59 Å.", "In HSE06 some of the charge is in a band at a charge of +2 and 0, so those are left out.", "These further numbers aren't settled. A state at a charge of 0 isn't counted, since some of the charge is in a band. If it is counted, then by HSE06's own states, at +2, +1 and 0, (+1/0) lies 0.67 eV inside the conduction band. The energy of so spread an electron depends on the cell. At its one k-point, the perfect crystal's lowest empty level lies 0.88 eV above the conduction-band bottom, and the electron gains up to 0.12 eV by exchange with itself."]}, "run_times": {"this_property": ["Our DFT code, r²SCAN single point (8 atoms, 48 k-points): 7 s on 4 vCPUs (Intel Xeon 6975P-C).", "Our DFT code, HSE06 single point (8 atoms, 75 k-points): 71 s on 16 vCPUs (AMD EPYC).", "Our DFT code, r²SCAN single point with band energies (8 atoms, 5×5×5 k-mesh, bands at 4 k-points): 12 s on 4 vCPUs (AMD EPYC).", "Our DFT code, r²SCAN DFPT permittivity and Born charges with their ground state (8 atoms, 48 k-points): 5.6 min on 4 vCPUs (Intel Xeon 6975P-C).", "Our DFT code, r²SCAN DFPT Γ-point phonons with their ground state (8 atoms, 48 k-points): 58 min on 4 vCPUs (Intel Xeon 6975P-C).", "pydefect, finite-size charge corrections, 29 runs: 1 to 3 s each on 4 vCPUs, summing to 60 s.", "Its runs, timed or not, include those on the perfect crystal, and the semilocal search for the defect's structures."]}}